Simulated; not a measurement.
{"material": "amorphous SiO₂ on Ge", "family": "amorphous insulators on silicon, germanium and other cubic channels", "design": {"channel": "Ge", "host": "Si", "guest": null, "share": 0.2, "nitrogen": 0}, "what": "one periodic stack of amorphous SiO₂ and Ge(001), with two interfaces", "formula": "Ge88O110Si47", "method": "A stack is periodic, with two abrupt interfaces on Ge(001), and has no native oxide, interlayer, hydrogen or fixed charge. The insulator has just enough extra anions to take the electrons of the faces' cut bonds. The insulator was melted and quenched between the faces by the learned potential PET-MAD, with every mass set to 25 u, under restraints that keep the channel whole, its back bonds free of anions, the anions apart and the film unpolarised. Then r²SCAN relaxed it for up to about eight steps at one k-point, with the channel's inner planes held, and lined up the two sides by the potentials at their atoms. The insulator's edges are medians over 6 cells of the glass alone, which PET-MAD quenched and r²SCAN relaxed. They are from PBE0 with 1/ε∞ of exact exchange, in one snapshot of PET-MAD's zero-point and 300 K vibrations. The channel's edges are HSE06's at r²SCAN's lattice, with the valence edge raised as spin–orbit coupling raises r²SCAN's. The code is our DFT code, but for the channel's lattice and spin–orbit shift and the glass's ε∞, which are VASP's.", "check_against_measurements": {"summary": "This method failed its check, against internal photoemission from one group on 12 channels and photoemission from seven groups on silicon. Between channels, a change in the insulator's conduction edge over the channel's valence edge was 0.68 eV off (root mean square), where 0.5 was allowed and predicting no change gives 0.70. A change of insulator was 0.69 eV off for electrons, against 0.64, and 0.87 for holes, against 0.92. Without silica, both were about twice as far off as predicting no change. Against internal photoemission, the conduction edges of insulators other than silica lay 0.5 eV too low on silicon, on average, and 0.5 eV too high on germanium. Barriers for holes were 0.7 eV too high on average, and Al₂O₃'s and HfO₂'s on silicon 0.9 to 2.3 eV too high. Nine of the alloy channels weren't compared, SiGe among them. The channel's gap, which the barrier for electrons subtracts, is unchecked, as are the density, the permittivity and the bonds.", "properties": {}}, "caveats": ["The potential feels no long-range field, and it sets where the ions near the interface end up, and so the interface's dipole. Melting eight pairs again in r²SCAN moved their mean barriers by up to 0.7 eV, and the standard errors leave that out.", "A stack has a gap if r²SCAN gives it over 0.3 eV at its one k-point. The others are averaged in, and the mean is unsound if they are the majority.", "By our own rule, a cell is partly crystallised if its cations' strongest Bragg peak is over half a perfect crystal's. Glassy ones have 0.15 to 0.4 of it, and some lie between.", "The hybrid's gaps of these glasses can miss those of real films by about 2 eV either way. Silica's is 9.9 eV against a measured 8.9 (Afanas'ev and Stesmans, 2000)."], "this_stack": {"electron_barrier_ev": 3.3, "hole_barrier_ev": 5.912, "r2scan_gap_at_one_k_point_ev": 0.777}, "mean_of_all_stacks": {"electron_barrier_ev": 4.384, "hole_barrier_ev": 4.828, "percent_with_a_gap": 60.0}, "partly_crystallised": false, "strongest_bragg_peak_of_the_cations": 0.235, "mean_atom_of_the_channel_faces": {"bonds_to_insulator_anions": 2.062, "bonds_to_insulator_cations": 0.0, "bonds_along_the_face": 0.0, "share_with_under_four_bonds": 0.062}, "largest_force_left_ev_angstrom": 0.354, "quench_ps": 13.8, "structure_from_learned_potential": {"lattice_angstrom": [[11.361, 0.0, 0.0], [0.0, 11.361, 0.0], [0.0, 0.0, 32.459]], "sites_fractional": [["Ge", 0.9685, 0.9965, 0.4234], ["Ge", 0.282, 0.2344, 0.4305], ["Ge", 0.0004, 0.4707, 0.4426], ["Ge", 0.2649, 0.7845, 0.4355], ["Ge", 0.4997, 0.9869, 0.4241], ["Ge", 0.7708, 0.2865, 0.4684], ["Ge", 0.4776, 0.4714, 0.4378], ["Ge", 0.7816, 0.767, 0.4369], ["Ge", 0.1266, 0.3567, 0.3957], ["Ge", 0.3862, 0.1185, 0.3816], ["Ge", 0.1226, 0.8829, 0.3897], ["Ge", 0.3731, 0.6233, 0.3963], ["Ge", 0.6434, 0.3631, 0.4025], ["Ge", 0.8419, 0.1441, 0.3936], ["Ge", 0.6341, 0.8554, 0.3902], ["Ge", 0.8926, 0.6182, 0.3983], ["Ge", 0.9931, 0.2429, 0.3507], ["Ge", 0.2486, 0.9981, 0.3461], ["Ge", 0.0019, 0.7463, 0.3504], ["Ge", 0.2442, 0.4967, 0.3524], ["Ge", 0.5141, 0.2591, 0.3497], ["Ge", 0.7466, 0.999, 0.3489], ["Ge", 0.4959, 0.7417, 0.3497], ["Ge", 0.7553, 0.4986, 0.3547], ["Ge", 0.125, 0.125, 0.3063], ["Ge", 0.375, 0.375, 0.3063], ["Ge", 0.125, 0.625, 0.3063], ["Ge", 0.375, 0.875, 0.3063], ["Ge", 0.625, 0.125, 0.3063], ["Ge", 0.875, 0.375, 0.3063], ["Ge", 0.625, 0.625, 0.3063], ["Ge", 0.875, 0.875, 0.3063], ["Ge", 0.0, 0.0, 0.2625], ["Ge", 0.25, 0.25, 0.2625], ["Ge", 0.0, 0.5, 0.2625], ["Ge", 0.25, 0.75, 0.2625], ["Ge", 0.5, 0.0, 0.2625], ["Ge", 0.75, 0.25, 0.2625], ["Ge", 0.5, 0.5, 0.2625], ["Ge", 0.75, 0.75, 0.2625], ["Ge", 0.125, 0.375, 0.2188], ["Ge", 0.375, 0.125, 0.2188], ["Ge", 0.125, 0.875, 0.2188], ["Ge", 0.375, 0.625, 0.2188], ["Ge", 0.625, 0.375, 0.2188], ["Ge", 0.875, 0.125, 0.2188], ["Ge", 0.625, 0.875, 0.2188], ["Ge", 0.875, 0.625, 0.2188], ["Ge", 0.0, 0.25, 0.175], ["Ge", 0.25, 0.0, 0.175], ["Ge", 0.0, 0.75, 0.175], ["Ge", 0.25, 0.5, 0.175], ["Ge", 0.5, 0.25, 0.175], ["Ge", 0.75, 0.0, 0.175], ["Ge", 0.5, 0.75, 0.175], ["Ge", 0.75, 0.5, 0.175], ["Ge", 0.125, 0.125, 0.1313], ["Ge", 0.375, 0.375, 0.1313], ["Ge", 0.125, 0.625, 0.1313], ["Ge", 0.375, 0.875, 0.1313], ["Ge", 0.625, 0.125, 0.1313], ["Ge", 0.875, 0.375, 0.1313], ["Ge", 0.625, 0.625, 0.1313], ["Ge", 0.875, 0.875, 0.1313], ["Ge", 0.9908, 0.0079, 0.0847], ["Ge", 0.253, 0.2483, 0.087], ["Ge", 0.9967, 0.5032, 0.0857], ["Ge", 0.2439, 0.7552, 0.0889], ["Ge", 0.5009, 0.005, 0.086], ["Ge", 0.7481, 0.2568, 0.0851], ["Ge", 0.5019, 0.5021, 0.087], ["Ge", 0.747, 0.7584, 0.0868], ["Ge", 0.1347, 0.3807, 0.0449], ["Ge", 0.3852, 0.1358, 0.04], ["Ge", 0.1197, 0.8772, 0.0448], ["Ge", 0.3806, 0.6403, 0.0481], ["Ge", 0.6182, 0.3776, 0.0393], ["Ge", 0.8695, 0.1376, 0.037], ["Ge", 0.6244, 0.8828, 0.0413], ["Ge", 0.8736, 0.641, 0.0431], ["Ge", 0.0417, 0.2322, 0.9995], ["Ge", 0.2823, 0.9636, 0.0057], ["Ge", 0.0166, 0.7425, 0.9963], ["Ge", 0.2517, 0.5246, 0.0042], ["Ge", 0.4224, 0.2929, 0.9856], ["Ge", 0.7235, 0.0221, 0.991], ["Ge", 0.5034, 0.75, 0.9974], ["Ge", 0.765, 0.5051, 0.9988], ["Si", 0.0272, 0.8142, 0.7934], ["O", 0.2626, 0.8306, 0.6803], ["O", 0.3685, 0.9188, 0.4553], ["Si", 0.3917, 0.4382, 0.525], ["O", 0.8578, 0.1761, 0.493], ["O", 0.1586, 0.0772, 0.8165], ["O", 0.2831, 0.741, 0.5578], ["Si", 0.1927, 0.8046, 0.527], ["O", 0.9746, 0.659, 0.6755], ["O", 0.9012, 0.4325, 0.9855], ["O", 0.9588, 0.3025, 0.6098], ["Si", 0.13, 0.3806, 0.5199], ["O", 0.072, 0.2871, 0.8224], ["O", 0.8066, 0.7906, 0.6966], ["O", 0.1652, 0.8475, 0.7955], ["Si", 0.7537, 0.3417, 0.8786], ["O", 0.8842, 0.2804, 0.6855], ["O", 0.0365, 0.5156, 0.9206], ["Si", 0.4893, 0.4664, 0.784], ["O", 0.8471, 0.8816, 0.5289], ["Si", 0.2533, 0.8303, 0.9111], ["Si", 0.9451, 0.3458, 0.8129], ["O", 0.5958, 0.7707, 0.7167], ["Si", 0.6471, 0.2018, 0.629], ["Si", 0.6103, 0.2869, 0.5454], ["O", 0.3976, 0.4274, 0.0088], ["O", 0.5538, 0.9904, 0.7971], ["O", 0.2147, 0.1283, 0.9037], ["O", 0.6305, 0.4326, 0.7835], ["O", 0.5356, 0.6094, 0.7696], ["O", 0.2032, 0.7368, 0.4823], ["O", 0.1227, 0.6333, 0.9904], ["O", 0.8241, 0.3103, 0.8363], ["Si", 0.4607, 0.8898, 0.8081], ["O", 0.9191, 0.3115, 0.7648], ["O", 0.3035, 0.6465, 0.6311], ["O", 0.0036, 0.8929, 0.6803], ["O", 0.4238, 0.4061, 0.7463], ["Si", 0.5161, 0.9848, 0.6397], ["O", 0.3956, 0.8139, 0.9072], ["O", 0.957, 0.4868, 0.8209], ["Si", 0.0643, 0.5508, 0.6827], ["Si", 0.0163, 0.9637, 0.6379], ["O", 0.7532, 0.8794, 0.7964], ["O", 0.3163, 0.2753, 0.6956], ["O", 0.8525, 0.8981, 0.879], ["O", 0.456, 0.148, 0.9017], ["Si", 0.1961, 0.2152, 0.8178], ["Si", 0.0875, 0.3633, 0.6136], ["O", 0.8661, 0.394, 0.4482], ["O", 0.0399, 0.2914, 0.9486], ["O", 0.8119, 0.9385, 0.9576], ["Si", 0.3321, 0.2293, 0.9015], ["O", 0.19, 0.8964, 0.8728], ["Si", 0.3617, 0.4772, 0.8708], ["O", 0.431, 0.0332, 0.5244], ["O", 0.7061, 0.7392, 0.5695], ["O", 0.1254, 0.4045, 0.5684], ["Si", 0.3688, 0.274, 0.7418], ["O", 0.8305, 0.6237, 0.8765], ["O", 0.6294, 0.1477, 0.5356], ["Si", 0.9629, 0.9145, 0.5539], ["Si", 0.7109, 0.5861, 0.9017], ["O", 0.9676, 0.9357, 0.8093], ["O", 0.4758, 0.3284, 0.537], ["O", 0.992, 0.1002, 0.6473], ["Si", 0.6152, 0.7432, 0.6079], ["O", 0.2247, 0.9415, 0.5177], ["Si", 0.7246, 0.8132, 0.5275], ["Si", 0.1379, 0.0569, 0.9356], ["Si", 0.322, 0.0148, 0.4938], ["O", 0.3801, 0.9597, 0.6283], ["O", 0.6262, 0.0751, 0.9522], ["O", 0.4576, 0.5171, 0.4897], ["O", 0.8854, 0.8798, 0.446], ["O", 0.3884, 0.8593, 0.9918], ["O", 0.494, 0.693, 0.5896], ["O", 0.2218, 0.5086, 0.8729], ["O", 0.4207, 0.8178, 0.7666], ["O", 0.0598, 0.8129, 0.5435], ["O", 0.6217, 0.9113, 0.5237], ["Si", 0.6851, 0.5579, 0.7683], ["O", 0.6972, 0.3512, 0.5121], ["Si", 0.9786, 0.3211, 0.7204], ["O", 0.0095, 0.0161, 0.9191], ["O", 0.2906, 0.2498, 0.8516], ["O", 0.2817, 0.1374, 0.4742], ["O", 0.5561, 0.2927, 0.9574], ["O", 0.9814, 0.7113, 0.8238], ["O", 0.4799, 0.1837, 0.7427], ["Si", 0.1721, 0.5625, 0.9169], ["O", 0.675, 0.2301, 0.8915], ["O", 0.6733, 0.4633, 0.8776], ["O", 0.5778, 0.0636, 0.4632], ["Si", 0.5693, 0.0387, 0.5131], ["O", 0.7186, 0.5783, 0.7204], ["O", 0.6203, 0.2231, 0.6781], ["O", 0.2681, 0.3859, 0.5072], ["O", 0.407, 0.4645, 0.8224], ["O", 0.1246, 0.1025, 0.9833], ["O", 0.5583, 0.0988, 0.614], ["O", 0.0929, 0.2392, 0.7113], ["O", 0.3995, 0.3668, 0.8973], ["O", 0.4267, 0.5992, 0.8824], ["O", 0.9789, 0.794, 0.9446], ["Si", 0.4867, 0.7253, 0.8832], ["O", 0.2606, 0.5057, 0.9502], ["O", 0.3095, 0.2494, 0.9529], ["O", 0.0751, 0.2527, 0.5095], ["Si", 0.8884, 0.6071, 0.8316], ["Si", 0.993, 0.1379, 0.5029], ["Si", 0.7, 0.6998, 0.6933], ["Si", 0.3598, 0.6502, 0.5856], ["O", 0.6346, 0.3065, 0.5947], ["O", 0.1748, 0.2661, 0.6342], ["Si", 0.4817, 0.7205, 0.7393], ["O", 0.0473, 0.0672, 0.4635], ["O", 0.5069, 0.789, 0.8388], ["O", 0.2659, 0.2458, 0.7742], ["O", 0.1901, 0.705, 0.9141], ["O", 0.9999, 0.0484, 0.5417], ["Si", 0.5814, 0.1273, 0.7139], ["O", 0.2313, 0.0696, 0.6798], ["Si", 0.2859, 0.6898, 0.6781], ["O", 0.4006, 0.6591, 0.7056], ["O", 0.085, 0.4833, 0.6398], ["O", 0.5957, 0.875, 0.6251], ["O", 0.0145, 0.4588, 0.7158], ["Si", 0.9613, 0.4084, 0.9407], ["O", 0.3508, 0.9632, 0.8231], ["O", 0.6657, 0.6663, 0.6465], ["O", 0.2183, 0.9325, 0.9474], ["O", 0.7302, 0.5676, 0.9501], ["O", 0.3972, 0.3374, 0.4374], ["Si", 0.9471, 0.7784, 0.701], ["O", 0.9922, 0.7723, 0.7475], ["O", 0.6194, 0.6968, 0.8985], ["Si", 0.8413, 0.9432, 0.832], ["O", 0.7817, 0.1577, 0.6256], ["Si", 0.258, 0.9514, 0.6535], ["O", 0.7781, 0.6151, 0.798], ["Si", 0.5773, 0.1849, 0.9248], ["Si", 0.2114, 0.95, 0.8274], ["Si", 0.6901, 0.0098, 0.7873], ["O", 0.06, 0.4805, 0.4932], ["Si", 0.1993, 0.2095, 0.6796], ["O", 0.53, 0.0142, 0.6883], ["Si", 0.9137, 0.9098, 0.9253], ["O", 0.8577, 0.3716, 0.9102], ["O", 0.15, 0.9438, 0.6208], ["O", 0.9314, 0.9129, 0.6024], ["O", 0.7745, 0.0704, 0.8229], ["Si", 0.9031, 0.2101, 0.6426], ["O", 0.1843, 0.6114, 0.6985], ["O", 0.3624, 0.5222, 0.5639], ["O", 0.723, 0.731, 0.4861], ["O", 0.6892, 0.0795, 0.7431]]}, "structure_after_r2scan": {"lattice_angstrom": [[11.361, 0.0, 0.0], [0.0, 11.361, 0.0], [0.0, 0.0, 32.459]], "sites_fractional": [["Ge", 0.9566, 0.0083, 0.4232], ["Ge", 0.275, 0.2456, 0.4302], ["Ge", 0.9893, 0.4819, 0.4455], ["Ge", 0.2606, 0.7946, 0.4364], ["Ge", 0.4953, 0.0013, 0.4252], ["Ge", 0.7538, 0.3211, 0.4768], ["Ge", 0.4684, 0.4788, 0.4405], ["Ge", 0.7747, 0.7781, 0.4345], ["Ge", 0.113, 0.3615, 0.3978], ["Ge", 0.3806, 0.1284, 0.382], ["Ge", 0.117, 0.8941, 0.3913], ["Ge", 0.3677, 0.6305, 0.397], ["Ge", 0.6408, 0.3712, 0.4072], ["Ge", 0.832, 0.1556, 0.3913], ["Ge", 0.6276, 0.8681, 0.3899], ["Ge", 0.889, 0.6267, 0.3984], ["Ge", 0.992, 0.241, 0.3496], ["Ge", 0.2495, 0.9991, 0.3462], ["Ge", 0.0041, 0.7509, 0.3503], ["Ge", 0.2407, 0.4969, 0.3532], ["Ge", 0.5177, 0.2627, 0.3507], ["Ge", 0.749, 0.0022, 0.3475], ["Ge", 0.4957, 0.7443, 0.3496], ["Ge", 0.7555, 0.4988, 0.3554], ["Ge", 0.125, 0.125, 0.3063], ["Ge", 0.375, 0.375, 0.3063], ["Ge", 0.125, 0.625, 0.3063], ["Ge", 0.375, 0.875, 0.3063], ["Ge", 0.625, 0.125, 0.3063], ["Ge", 0.875, 0.375, 0.3063], ["Ge", 0.625, 0.625, 0.3063], ["Ge", 0.875, 0.875, 0.3063], ["Ge", 0.0, 0.0, 0.2625], ["Ge", 0.25, 0.25, 0.2625], ["Ge", 0.0, 0.5, 0.2625], ["Ge", 0.25, 0.75, 0.2625], ["Ge", 0.5, 0.0, 0.2625], ["Ge", 0.75, 0.25, 0.2625], ["Ge", 0.5, 0.5, 0.2625], ["Ge", 0.75, 0.75, 0.2625], ["Ge", 0.125, 0.375, 0.2188], ["Ge", 0.375, 0.125, 0.2188], ["Ge", 0.125, 0.875, 0.2188], ["Ge", 0.375, 0.625, 0.2188], ["Ge", 0.625, 0.375, 0.2188], ["Ge", 0.875, 0.125, 0.2188], ["Ge", 0.625, 0.875, 0.2188], ["Ge", 0.875, 0.625, 0.2188], ["Ge", 0.0, 0.25, 0.175], ["Ge", 0.25, 0.0, 0.175], ["Ge", 0.0, 0.75, 0.175], ["Ge", 0.25, 0.5, 0.175], ["Ge", 0.5, 0.25, 0.175], ["Ge", 0.75, 0.0, 0.175], ["Ge", 0.5, 0.75, 0.175], ["Ge", 0.75, 0.5, 0.175], ["Ge", 0.125, 0.125, 0.1313], ["Ge", 0.375, 0.375, 0.1313], ["Ge", 0.125, 0.625, 0.1313], ["Ge", 0.375, 0.875, 0.1313], ["Ge", 0.625, 0.125, 0.1313], ["Ge", 0.875, 0.375, 0.1313], ["Ge", 0.625, 0.625, 0.1313], ["Ge", 0.875, 0.875, 0.1313], ["Ge", 0.9882, 0.0052, 0.0861], ["Ge", 0.2501, 0.2547, 0.0905], ["Ge", 0.9987, 0.4989, 0.086], ["Ge", 0.2463, 0.7494, 0.0891], ["Ge", 0.5061, 0.9983, 0.0886], ["Ge", 0.7433, 0.2554, 0.0828], ["Ge", 0.4947, 0.5152, 0.088], ["Ge", 0.7462, 0.7573, 0.0864], ["Ge", 0.1342, 0.3732, 0.044], ["Ge", 0.3812, 0.1338, 0.0509], ["Ge", 0.1126, 0.868, 0.0478], ["Ge", 0.3836, 0.6505, 0.0431], ["Ge", 0.6143, 0.4032, 0.0399], ["Ge", 0.8649, 0.1257, 0.0364], ["Ge", 0.6112, 0.8692, 0.041], ["Ge", 0.8739, 0.6353, 0.0437], ["Ge", 0.0472, 0.2088, 0.0028], ["Ge", 0.2636, 0.9873, 0.0194], ["Ge", 0.0134, 0.7363, 0.9976], ["Ge", 0.2385, 0.53, 0.0061], ["Ge", 0.4376, 0.2468, 0.9907], ["Ge", 0.7259, 0.9991, 0.9921], ["Ge", 0.4721, 0.7871, 0.9882], ["Ge", 0.7744, 0.5016, 0.9969], ["Si", 0.0128, 0.8048, 0.7911], ["O", 0.2435, 0.8285, 0.6846], ["O", 0.3632, 0.9302, 0.4567], ["Si", 0.3804, 0.4476, 0.5285], ["O", 0.8404, 0.1975, 0.4932], ["O", 0.1503, 0.061, 0.8202], ["O", 0.2547, 0.7533, 0.5634], ["Si", 0.1803, 0.8174, 0.5272], ["O", 0.932, 0.6426, 0.6797], ["O", 0.9037, 0.4137, 0.9864], ["O", 0.9444, 0.2876, 0.6097], ["Si", 0.1214, 0.3893, 0.5206], ["O", 0.0673, 0.2712, 0.827], ["O", 0.7758, 0.7906, 0.6953], ["O", 0.1504, 0.8404, 0.7887], ["Si", 0.7524, 0.3245, 0.8803], ["O", 0.8749, 0.2678, 0.6865], ["O", 0.0451, 0.4798, 0.9222], ["Si", 0.492, 0.4517, 0.7831], ["O", 0.826, 0.8989, 0.5269], ["Si", 0.2362, 0.7966, 0.9065], ["Si", 0.9411, 0.3264, 0.8141], ["O", 0.5617, 0.7418, 0.7047], ["Si", 0.633, 0.1941, 0.6349], ["Si", 0.5984, 0.2983, 0.5537], ["O", 0.4736, 0.3848, 0.0129], ["O", 0.5485, 0.9761, 0.8124], ["O", 0.2315, 0.093, 0.909], ["O", 0.6324, 0.4197, 0.7781], ["O", 0.531, 0.5956, 0.7668], ["O", 0.2066, 0.7454, 0.4846], ["O", 0.1188, 0.625, 0.9927], ["O", 0.8203, 0.2928, 0.8378], ["Si", 0.4553, 0.8701, 0.8112], ["O", 0.916, 0.2886, 0.7667], ["O", 0.2941, 0.649, 0.635], ["O", 0.9849, 0.8732, 0.6756], ["O", 0.4143, 0.3904, 0.749], ["Si", 0.506, 0.9747, 0.6429], ["O", 0.3805, 0.7882, 0.9043], ["O", 0.9513, 0.468, 0.8201], ["Si", 0.0318, 0.5423, 0.6836], ["Si", 0.0033, 0.954, 0.6357], ["O", 0.7436, 0.8639, 0.8037], ["O", 0.3056, 0.2653, 0.6985], ["O", 0.845, 0.886, 0.8857], ["O", 0.4624, 0.114, 0.9052], ["Si", 0.1908, 0.1981, 0.8219], ["Si", 0.0681, 0.3583, 0.6135], ["O", 0.852, 0.4371, 0.4652], ["O", 0.0395, 0.26, 0.9513], ["O", 0.8346, 0.9068, 0.9702], ["Si", 0.3424, 0.1999, 0.9046], ["O", 0.1727, 0.8613, 0.8677], ["Si", 0.3783, 0.4448, 0.8734], ["O", 0.4156, 0.0541, 0.5253], ["O", 0.6877, 0.747, 0.5646], ["O", 0.108, 0.4064, 0.5697], ["Si", 0.3573, 0.2589, 0.7446], ["O", 0.8267, 0.6149, 0.8709], ["O", 0.6138, 0.1604, 0.5406], ["Si", 0.9451, 0.928, 0.5502], ["Si", 0.7147, 0.577, 0.8998], ["O", 0.9598, 0.9172, 0.8157], ["O", 0.4662, 0.3456, 0.5461], ["O", 0.9803, 0.0885, 0.6492], ["Si", 0.6021, 0.7454, 0.6039], ["O", 0.2164, 0.9532, 0.5189], ["Si", 0.7051, 0.828, 0.524], ["Si", 0.1472, 0.0178, 0.937], ["Si", 0.3109, 0.0269, 0.4934], ["O", 0.371, 0.9436, 0.6321], ["O", 0.6578, 0.0304, 0.9431], ["O", 0.4467, 0.5237, 0.493], ["O", 0.8808, 0.8871, 0.4462], ["O", 0.3826, 0.9219, 0.993], ["O", 0.4733, 0.7067, 0.589], ["O", 0.2358, 0.4634, 0.8751], ["O", 0.4377, 0.8162, 0.7652], ["O", 0.0427, 0.8287, 0.5386], ["O", 0.6019, 0.926, 0.5241], ["Si", 0.682, 0.546, 0.7621], ["O", 0.6907, 0.3697, 0.5251], ["Si", 0.9687, 0.3073, 0.7215], ["O", 0.0096, 0.9999, 0.9245], ["O", 0.2861, 0.2259, 0.8567], ["O", 0.2644, 0.1452, 0.4729], ["O", 0.5751, 0.226, 0.9668], ["O", 0.983, 0.6899, 0.8182], ["O", 0.4649, 0.1647, 0.7467], ["Si", 0.1797, 0.5258, 0.916], ["O", 0.6701, 0.2158, 0.8924], ["O", 0.6765, 0.4485, 0.8799], ["O", 0.567, 0.0818, 0.4652], ["Si", 0.5543, 0.0566, 0.5146], ["O", 0.7072, 0.5695, 0.7142], ["O", 0.6132, 0.2078, 0.6851], ["O", 0.2615, 0.3841, 0.512], ["O", 0.4282, 0.4458, 0.8256], ["O", 0.1473, 0.0726, 0.9856], ["O", 0.5397, 0.0957, 0.6199], ["O", 0.0847, 0.2289, 0.713], ["O", 0.421, 0.3329, 0.8983], ["O", 0.429, 0.5697, 0.8894], ["O", 0.9823, 0.7691, 0.944], ["Si", 0.4792, 0.6998, 0.884], ["O", 0.265, 0.4886, 0.954], ["O", 0.3217, 0.2347, 0.9558], ["O", 0.0585, 0.2665, 0.5092], ["Si", 0.8849, 0.5912, 0.8264], ["Si", 0.9736, 0.1538, 0.5026], ["Si", 0.6816, 0.6881, 0.6861], ["Si", 0.339, 0.6614, 0.5875], ["O", 0.6195, 0.3055, 0.604], ["O", 0.1609, 0.2688, 0.6362], ["Si", 0.4659, 0.7054, 0.7377], ["O", 0.0281, 0.0771, 0.4654], ["O", 0.4885, 0.7546, 0.8377], ["O", 0.2579, 0.2323, 0.7784], ["O", 0.183, 0.6666, 0.9087], ["O", 0.9784, 0.0653, 0.5424], ["Si", 0.5698, 0.1091, 0.719], ["O", 0.2208, 0.0653, 0.6793], ["Si", 0.2596, 0.6868, 0.6812], ["O", 0.3568, 0.6464, 0.7154], ["O", 0.0504, 0.4757, 0.6408], ["O", 0.5915, 0.8722, 0.6264], ["O", 0.9979, 0.4472, 0.7183], ["Si", 0.9635, 0.3785, 0.9423], ["O", 0.3385, 0.9383, 0.8222], ["O", 0.6605, 0.6574, 0.6383], ["O", 0.1995, 0.8838, 0.9441], ["O", 0.751, 0.5658, 0.9475], ["O", 0.3917, 0.3426, 0.4425], ["Si", 0.9161, 0.7724, 0.6996], ["O", 0.9585, 0.7802, 0.7464], ["O", 0.6164, 0.6818, 0.8973], ["Si", 0.8343, 0.9275, 0.8383], ["O", 0.7658, 0.1454, 0.6291], ["Si", 0.245, 0.9438, 0.6548], ["O", 0.7784, 0.6, 0.7914], ["Si", 0.589, 0.1453, 0.9253], ["Si", 0.1989, 0.9291, 0.8249], ["Si", 0.6796, 0.995, 0.7957], ["O", 0.0679, 0.4967, 0.4934], ["Si", 0.1888, 0.2046, 0.68], ["O", 0.5225, 0.9973, 0.6921], ["Si", 0.9164, 0.8905, 0.9299], ["O", 0.858, 0.3451, 0.9122], ["O", 0.1394, 0.9358, 0.6214], ["O", 0.9184, 0.9143, 0.5991], ["O", 0.7696, 0.0555, 0.8295], ["Si", 0.8904, 0.1971, 0.6433], ["O", 0.1472, 0.6148, 0.6967], ["O", 0.3401, 0.5345, 0.5658], ["O", 0.7049, 0.7478, 0.4829], ["O", 0.6708, 0.0598, 0.751]]}, "definitions": "The barrier for holes is the channel's valence edge less the insulator's, and that for electrons is the insulator's conduction edge less the channel's. By our own rule, the glass's valence edge passes over one filled level for every 20 anions, which in oxides usually puts it 0.2 to 0.7 eV under the highest, and with nitrogen can put it further. Its conduction edge passes over up to as many empty levels that are spread over fewer than ten atoms.", "run_times": ["r²SCAN and HSE06 on the channel's crystal in our DFT code (8 atoms): 44 s on 16 vCPUs (Intel Xeon).", "melt, quench and vibrations of the glass with PET-MAD, 6 runs (117 atoms): 2,438 to 2,602 s each on 4 vCPUs (AMD EPYC).", "r²SCAN relaxation of the glass in our DFT code, 6 runs (117 atoms): 114 to 294 s each on 16 vCPUs (AMD EPYC, Intel Xeon).", "levels of the glass in our DFT code, once with HSE06 and twice with dielectric-dependent PBE0, 6 runs (117 atoms): 205 to 374 s each on 16 vCPUs (AMD EPYC, Intel Xeon).", "melt and quench of the insulator on the channel with PET-MAD, 10 runs (245 atoms): 572 to 2,098 s each on 16 vCPUs (AMD EPYC, Intel Xeon).", "r²SCAN relaxation of the stack in our DFT code, 10 runs (245 atoms): 222 to 817 s each on 16 vCPUs (AMD EPYC, Intel Xeon)."]}